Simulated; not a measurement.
{"formula": "ScTeI", "space_group": "Pmmn", "property": "one free layer's structure and bands, and the energy to peel it off the crystal", "method": {"name": "r²SCAN+rVV10, with HSE06 for the gap that is marked so", "program": "dft", "known_error": "In our tests its exfoliation energies lay within the wide scatter of measurements for three crystals and 35% under the one measurement for a fourth, the gaps of 11 monolayers were on average a fifth narrower than tunnelling spectra give on a substrate (which itself narrows them), and the ionisation energies of three dichalcogenides were within 0.15 eV of the usual values on a substrate, so that with the narrow gaps their affinities came out 0.4 to 0.6 eV too large, while wide-gap BN's ionisation energy was 1.5 eV too small. Those tests were all without HSE06."}, "notes": ["X lies along the layer's a, and Y along its b.", "The layer's other figures leave out spin–orbit coupling.", "The shortest contact between the crystal's layers is I–I.", "The layer was relaxed with about 14 Å of vacuum between its images, keeping its symmetry, and wasn't tested for distortions or unstable vibrations. Its cell is converged to about 0.3% by its stress, with any steps made between relaxations in fixed cells.", "The space group and the ground state are the bulk crystal's, as are the sizes of the errors in the later notes, though their warnings about the method hold for the layer too.", "The remaining notes are on the crystal's structure and ground state.", "With spin–orbit coupling a gap in r²SCAN+rVV10 is usually too narrow, so it needn't be nearer the real one than the gap without."], "caution": "Some of these results are doubtful; see the notes after them.", "values": {"exfoliation_energy_meV_per_Å2": 14.8, "exfoliation_energy_meV_per_atom": 59, "layer_band_gap_eV": 1.09, "layer_gap_is_direct": null, "layer_least_direct_gap_eV": 1.11, "layer_least_direct_gap_at": "Γ", "layer_band_gap_hse06_eV": 1.56, "layer_band_gap_with_spin_orbit_eV": 0.93, "layer_ionisation_energy_eV": 5.49, "layer_electron_affinity_eV": 4.4, "layer_magnetic_order": "none", "layer_thickness_between_outermost_nuclei_Å": 6.33, "layer_strain_when_freed_percent": {"least": -0.3, "greatest": -0.1}, "layer_spacing_in_the_crystal_Å": 8.49, "shortest_contact_between_layers_Å": 4.19}, "structure": {"free_layer": {"layer_group_in_its_standard_setting": "pmmn", "cell": {"a": 4.08, "b": 5.807, "gamma": 90.0}, "columns": ["element", "x", "y", "height_Å"], "atoms": [["Sc", 0.75, 0.75, -1.116], ["Sc", 0.25, 0.25, 1.116], ["Te", 0.75, 0.25, -0.959], ["Te", 0.25, 0.75, 0.959], ["I", 0.25, 0.75, -3.163], ["I", 0.75, 0.25, 3.163]], "relaxed_in": "r²SCAN+rVV10"}, "bulk_crystal": {"origin_choice": 2, "cell": {"a": 4.083, "b": 5.824, "c": 8.488}, "sites": [["Sc", "2a", 0.25, 0.25, 0.1288], ["Te", "2b", 0.25, 0.75, 0.1158], ["I", "2b", 0.25, 0.75, 0.6305]], "relaxed_in": "r²SCAN+rVV10", "starting_structure": "a calculated one, made by putting other elements into a structure from the Materials Project or the Crystallography Open Database and relaxing it with the learned potential PET-OMat"}}, "ground_state": {"method": "r²SCAN+rVV10", "program": "dft", "energy_above_hull_meV_per_atom": 5, "magnetic_order": "none"}, "notes_on_the_results": {"notes": ["The layer's gap comes out indirect, with its valence top at Γ and its conduction bottom at a point 0.9 of the way from Γ to X, but by under 0.1 eV, too little for the method to settle.", "In HSE06, by the DFT code, at the same positions and without spin–orbit coupling, the layer's gap is 1.56 eV, direct or nearly so. The crystal's gap in HSE06 is 1.40 eV.", "In the DFT code's r²SCAN+rVV10, the layer's gap is 0.93 eV with spin–orbit coupling and 1.09 eV without.", "The remaining notes are on the crystal's structure and ground state.", "At its size, the gap in r²SCAN+rVV10 is typically 20 to 40% too narrow, by our tests, and can be under half the real one."]}, "run_times": {"this_property": ["r²SCAN+rVV10 single point, 6 runs (6 atoms): from 14 s (18 k-points, cell with vacuum) to 28 s (240 k-points) on 4 vCPUs (Intel Xeon), summing to 1.9 min.", "r²SCAN+rVV10 relaxation in a fixed cell, 4 runs (6 atoms, 48 k-points, cell with vacuum): from 25 s (2 steps) to 35 s (5 steps) on 4 vCPUs (Intel Xeon), summing to 2.1 min.", "r²SCAN+rVV10 single point with band energies, 6 runs (6 atoms, cell with vacuum): from 22 s (20 k-points, bands at 26 k-points) to 32 s (24 k-points, bands at 43 k-points) on 4 vCPUs (Intel Xeon), summing to 2.8 min.", "HSE06 single point with band energies (6 atoms, 30 k-points, bands at 1 k-point): 25 s on 32 vCPUs (Intel Xeon).", "HSE06 single point (6 atoms, 108 k-points): 20 s on 16 vCPUs (Intel Xeon).", "r²SCAN+rVV10+SOC single point with band energies, 2 runs (6 atoms, 18 k-points, cell with vacuum): 8 s (bands at 13 k-points) and 21 s (with a search for the band edges over many further k-points) on 16 vCPUs.", "Together these used 53 vCPU-minutes."]}}